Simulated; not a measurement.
{"subject": "Diffusion of Ir along the coincidence interface of Cu(111) with N-terminated TiN(111)", "series": ["Solutes and the host's own atoms diffusing along the coincidence interface of Cu(111) with N-terminated TiN(111), in which the moving element changes", "Diffusion of Ir along interfaces of Cu (fcc), in which the liner or cap changes"], "method": "Plane-wave PAW r²SCAN, at a cutoff of 570 eV, with no spin–orbit coupling, zero-point energy, tunnelling or entropy. The periodic cell has 147 sites and one defect, 8.8 Å from its images. Its size is fixed, as are the atoms at its second interface, 14.0 Å away through the Cu and 8.9 Å on the other side. The perfect crystal's cell has 108 sites, and meshes that are about as dense. A learned potential proposed the defect's forms and the hops between them, some of several atoms at once, from 4.5 Å into the Cu, where heights are negative, to 1.0 Å beyond the interface. The guest wasn't tried on the sites of the TiN or inside that, where it may lie lower. An optimiser of ours then relaxed on r²SCAN's forces the forms that might be lowest, and the forms and saddles of the lowest routes, aiming at 0.03 eV/Å, on 6 k-points and with a Gaussian smearing of 0.25 eV. Those runs had no spin. It passed by those of the host's hops that the potential, corrected by the case's DFT results, put about 0.3 eV or more under their route's top. Hops in which atoms pass from site to site in a ring round the cell were left out. Each relaxed hop was traced from end to end, in steps that move no atom by more than about 1 Å, so a short one may have no points but its ends and its top. No frequencies were calculated. Each energy is a single point on 36 k-points, with a search for lower electronic states, extrapolated from a smearing of 0.15 eV. There the program solves a few k-points and interpolates to the rest, and the search's trials take a coarser mesh. The other methods are such single points on r²SCAN's deciding structures, on 36 k-points, scaled to their own volume of Cu: PBEsol (480 eV, lengths × 0.9964) and RPBE (480 eV, lengths × 1.0269). Lengths, charges and moments are r²SCAN's. A route is a chain of hops that carries Ir on without end, at least partly along the named direction, and its migration barrier is its highest point over that defect's lowest form. A guest and its vacancy or extra atom travel together, within about half the cell's width, so routes on which they part are left out. Each activation energy counts from the lowest state in its own cell, so where the interface binds the mover it can have a higher one than the crystal and still carry more. An activation energy adds the cost of forming that defect from the lowest state of Ir in the same cell, with the host's atoms taken from or given to the perfect crystal.", "known_errors": "In random cases without a gap, a second search, twice as hard and on another potential, changed the easiest direction's value by 0.03 eV on average (2% of the mean value), and by over 0.1 eV in 4 of 32, and the other direction's by 0.02 eV on average (1% of the mean value), and by over 0.1 eV in 3 of 32. In tests, mostly of metals' grain boundaries, a new search in a cell of about twice the area changed the easiest direction's value by 0.15 eV on average (8% of the mean value), and by over 0.1 eV in 7 of 12, and the other direction's by 0.13 eV on average (6% of the mean value), and by over 0.1 eV in 3 of 11. One ordered boundary or interface at 0 K isn't a real one, which is more disordered and has many routes.", "lab_check": "This sort missed its lab check, of activation energies along wires' interfaces. Differences between liners or caps were off by 0.39 eV, or 128% of their measured size. Real liners and caps are often amorphous, and ours are crystals.", "clean_interface": {"method": "r²SCAN", "surface_cells_of_wire_and_partner": [4, 3], "angle_between_their_shortest_lattice_vectors_deg": 30.0, "wire_strain_percent": 0, "partner_principal_strains_percent": [-2.4, -2.4], "wire_thickness_A": 14.0, "partner_thickness_A": 8.9, "wire_atoms_in_a_full_layer": 12, "wire_atoms_added_at_the_interface": 0, "wires_outer_layers": [{"atoms": 12, "spacing_from_the_partners_first_layer_A": 1.69}], "pairs_across_the_interface": {"Cu-N": {"shortest_A": 1.9, "within_2.44_A": {"pairs_per_nm2": 31.6, "mean_A": 2.13}}, "Cu-Ti": {"shortest_A": 2.81, "within_3.5_A": {"pairs_per_nm2": 27.1, "mean_A": 3.06}}}, "work_of_separation_J_m2": 2.07, "work_of_parting_one_layer_within_the_wire_J_m2": 3.47, "found_by": "learned potentials' searches over translations and the number of the wire's atoms, with the lowest forms relaxed in r²SCAN. The orientation and termination were chosen, and the interface was kept sharp."}, "in_the_perfect_crystal": [{"defect": "Ir on a site", "searched": {"PET-MAD": {"starts": 5, "forms": 1}, "r²SCAN": {"forms": 1}}, "forms": [{"form": "A", "Ir": {"neighbours_A": {"Cu": [2.56, 2.56, 2.56, 2.56, 2.56, 2.56, 2.56, 2.56, 2.56, 2.56, 2.56, 2.56]}, "next_atom_beyond_those_A": 3.58, "Voronoi_volume_A3": 11.9, "from_the_nearest_Cu_site_A": 0.0, "Bader_charge_e": -0.68}, "over_the_lowest_form_eV": {"r²SCAN": 0.0}}], "lowest_form_over_the_lowest_state_of_Ir_here_eV": {"r²SCAN": 0.0, "PBEsol": 0.0, "RPBE": 0.0}}, {"defect": "Ir in place of Cu, with one Cu vacancy", "searched": {"PET-MAD": {"starts": 20, "forms": 6, "paths": 9}, "r²SCAN": {"forms": 6, "paths": 1}}, "forms": [{"form": "A", "Ir": {"neighbours_A": {"Cu": [2.55, 2.55, 2.55, 2.55, 2.56, 2.56, 2.56, 2.56, 2.56, 2.57, 2.57, 2.57]}, "next_atom_beyond_those_A": 3.58, "Voronoi_volume_A3": 11.8, "from_the_nearest_Cu_site_A": 0.01, "Bader_charge_e": -0.69}, "emptiest_Cu_site_before_it_was_emptied": {"neighbours_A": {"Cu": [2.53, 2.53, 2.53, 2.53, 2.53, 2.53, 2.53, 2.53, 2.53, 2.53, 2.53, 2.53]}, "next_atom_beyond_those_A": 3.58, "Voronoi_volume_A3": 11.4}, "nearest_atom_to_that_site_now_A": 2.49, "Ir_to_that_A": 3.56, "over_the_lowest_form_eV": {"r²SCAN": 0.0}}, {"form": "B", "Ir": {"neighbours_A": {"Cu": [2.56, 2.56, 2.56, 2.56, 2.56, 2.56, 2.56, 2.56, 2.57, 2.57, 2.57, 2.57]}, "next_atom_beyond_those_A": 3.58, "Voronoi_volume_A3": 11.9, "from_the_nearest_Cu_site_A": 0.01, "Bader_charge_e": -0.68}, "emptiest_Cu_site_before_it_was_emptied": {"neighbours_A": {"Cu": [2.53, 2.53, 2.53, 2.53, 2.53, 2.53, 2.53, 2.53, 2.53, 2.53, 2.53, 2.53]}, "next_atom_beyond_those_A": 3.58, "Voronoi_volume_A3": 11.4}, "nearest_atom_to_that_site_now_A": 2.48, "Ir_to_that_A": 6.68, "over_the_lowest_form_eV": {"r²SCAN": 0.03}}, {"form": "C", "Ir": {"neighbours_A": {"Cu": [2.55, 2.55, 2.56, 2.56, 2.56, 2.56, 2.56, 2.56, 2.56, 2.56, 2.57, 2.57]}, "next_atom_beyond_those_A": 3.57, "Voronoi_volume_A3": 11.9, "from_the_nearest_Cu_site_A": 0.01, "Bader_charge_e": -0.68}, "emptiest_Cu_site_before_it_was_emptied": {"neighbours_A": {"Cu": [2.53, 2.53, 2.53, 2.53, 2.53, 2.53, 2.53, 2.53, 2.53, 2.53, 2.53, 2.53]}, "next_atom_beyond_those_A": 3.58, "Voronoi_volume_A3": 11.4}, "nearest_atom_to_that_site_now_A": 2.49, "Ir_to_that_A": 5.65, "over_the_lowest_form_eV": {"r²SCAN": 0.07}}, {"form": "D", "Ir": {"neighbours_A": {"Cu": [2.52, 2.53, 2.53, 2.53, 2.55, 2.55, 2.57, 2.57, 2.58, 2.58, 2.58]}, "next_atom_beyond_those_A": 3.52, "Voronoi_volume_A3": 12.7, "from_the_nearest_Cu_site_A": 0.05, "Bader_charge_e": -0.65}, "emptiest_Cu_site_before_it_was_emptied": {"neighbours_A": {"Cu": [2.53, 2.53, 2.53, 2.53, 2.53, 2.53, 2.53, 2.53, 2.53, 2.53, 2.53, 2.53]}, "next_atom_beyond_those_A": 3.58, "Voronoi_volume_A3": 11.4}, "nearest_atom_to_that_site_now_A": 2.48, "Ir_to_that_A": 2.48, "over_the_lowest_form_eV": {"r²SCAN": 0.12}}], "lowest_form_over_the_lowest_state_of_Ir_here_eV": {"r²SCAN": 1.1, "PBEsol": 1.21, "RPBE": 0.95}, "main_hops": [{"hop": 1, "between_forms": ["D", "D"], "atoms_that_move_A": [["Ir", 2.44]], "Ir_at_the_top": {"neighbours_A": {"Cu": [2.41, 2.42, 2.42, 2.42, 2.71, 2.71, 2.71, 2.71]}, "next_atom_beyond_those_A": 3.29, "Voronoi_volume_A3": 14.8, "Bader_charge_e": -0.54}, "top_over_its_two_ends_eV": {"r²SCAN": [1.42, 1.42]}, "top_over_the_lowest_form_eV": {"r²SCAN": 1.53}}], "lowest_route_in_any_direction": {"hops_in_a_repeat": 4, "repeat_A": 2.53, "highest_hop": 1, "migration_barrier_eV": {"r²SCAN": 1.53, "PBEsol": 1.52, "RPBE": 1.41}}}, {"defect": "Ir as an interstitial, or on a site beside an interstitial Cu atom", "not_calculated": "The learned potential put this defect's forms, and any routes that it found, over 1 eV above another's."}], "at_the_interface": [{"defect": "Ir on a site", "searched": {"PET-MAD": {"starts": 20, "forms": 4}, "r²SCAN": {"forms": 2}}, "forms": [{"form": "A", "Ir": {"height_A": -2.84, "neighbours_A": {"Cu": [2.56, 2.56, 2.56, 2.56, 2.56, 2.56, 2.56, 2.56, 2.57, 2.59, 2.59, 2.59]}, "next_atom_beyond_those_A": 3.47, "Voronoi_volume_A3": 12.0, "from_the_nearest_Cu_site_A": 0.02, "Bader_charge_e": -0.66}, "over_the_lowest_form_eV": {"r²SCAN": 0.0}}, {"form": "B", "Ir": {"height_A": -2.92, "neighbours_A": {"Cu": [2.49, 2.54, 2.54, 2.55, 2.55, 2.56, 2.56, 2.56, 2.57, 2.57, 2.59, 2.61]}, "next_atom_beyond_those_A": 3.55, "Voronoi_volume_A3": 11.8, "from_the_nearest_Cu_site_A": 0.02, "Bader_charge_e": -0.67}, "over_the_lowest_form_eV": {"r²SCAN": 0.08}}], "lowest_form_over_the_lowest_state_of_Ir_here_eV": {"r²SCAN": 0.0, "PBEsol": 0.0, "RPBE": 0.0}}, {"defect": "Ir in place of Cu, with one Cu vacancy", "searched": {"PET-MAD": {"starts": 96, "forms": 64, "paths": 90}, "r²SCAN": {"forms": 11, "paths": 4, "further_tops_looked_at": 1}}, "forms": [{"form": "A", "Ir": {"height_A": -2.81, "neighbours_A": {"Cu": [2.55, 2.55, 2.56, 2.56, 2.57, 2.57, 2.57, 2.57, 2.58, 2.59, 2.6, 2.61]}, "next_atom_beyond_those_A": 3.44, "Voronoi_volume_A3": 12.0, "from_the_nearest_Cu_site_A": 0.06, "Bader_charge_e": -0.66}, "emptiest_Cu_site_before_it_was_emptied": {"height_A": -0.81, "neighbours_A": {"N": [2.17, 2.18]}, "next_atom_beyond_those_A": 2.51, "Voronoi_volume_A3": 10.9}, "nearest_atom_to_that_site_now_A": 2.19, "Ir_to_that_A": 4.31, "over_the_lowest_form_eV": {"r²SCAN": 0.0}}, {"form": "B", "Ir": {"height_A": -2.82, "neighbours_A": {"Cu": [2.55, 2.55, 2.56, 2.56, 2.57, 2.57, 2.57, 2.57, 2.57, 2.59, 2.59, 2.6]}, "next_atom_beyond_those_A": 3.45, "Voronoi_volume_A3": 12.0, "from_the_nearest_Cu_site_A": 0.04, "Bader_charge_e": -0.66}, "emptiest_Cu_site_before_it_was_emptied": {"height_A": -0.81, "neighbours_A": {"N": [2.17, 2.18]}, "next_atom_beyond_those_A": 2.51, "Voronoi_volume_A3": 10.9}, "nearest_atom_to_that_site_now_A": 2.19, "Ir_to_that_A": 4.36, "over_the_lowest_form_eV": {"r²SCAN": 0.01}}, {"form": "C", "Ir": {"height_A": -2.91, "neighbours_A": {"Cu": [2.48, 2.53, 2.54, 2.55, 2.55, 2.56, 2.56, 2.57, 2.57, 2.57, 2.58, 2.61]}, "next_atom_beyond_those_A": 3.55, "Voronoi_volume_A3": 11.8, "from_the_nearest_Cu_site_A": 0.01, "Bader_charge_e": -0.68}, "emptiest_Cu_site_before_it_was_emptied": {"height_A": -0.81, "neighbours_A": {"N": [2.17, 2.18]}, "next_atom_beyond_those_A": 2.51, "Voronoi_volume_A3": 10.9}, "nearest_atom_to_that_site_now_A": 2.2, "Ir_to_that_A": 3.62, "over_the_lowest_form_eV": {"r²SCAN": 0.06}}, {"form": "D", "Ir": {"height_A": -0.73, "neighbours_A": {"N": [2.07, 2.14]}, "next_atom_beyond_those_A": 2.54, "Voronoi_volume_A3": 11.6, "from_the_nearest_Cu_site_A": 0.09, "Bader_charge_e": -0.04}, "emptiest_Cu_site_before_it_was_emptied": {"height_A": -0.81, "neighbours_A": {"N": [2.17, 2.18]}, "next_atom_beyond_those_A": 2.51, "Voronoi_volume_A3": 10.9}, "nearest_atom_to_that_site_now_A": 2.19, "Ir_to_that_A": 2.53, "over_the_lowest_form_eV": {"r²SCAN": 0.69}}, {"form": "E", "Ir": {"height_A": -0.72, "neighbours_A": {"N": [2.09, 2.11]}, "next_atom_beyond_those_A": 2.52, "Voronoi_volume_A3": 11.6, "from_the_nearest_Cu_site_A": 0.12, "Bader_charge_e": -0.04}, "emptiest_Cu_site_before_it_was_emptied": {"height_A": -0.81, "neighbours_A": {"N": [2.17, 2.18]}, "next_atom_beyond_those_A": 2.51, "Voronoi_volume_A3": 10.9}, "nearest_atom_to_that_site_now_A": 2.17, "Ir_to_that_A": 2.58, "over_the_lowest_form_eV": {"r²SCAN": 0.77}}], "lowest_form_over_the_lowest_state_of_Ir_here_eV": {"r²SCAN": 0.24, "PBEsol": 0.42, "RPBE": 0.14}, "main_hops": [{"hop": 1, "between_forms": ["D", "one that isn't listed"], "atoms_that_move_A": [["Cu", 2.42]], "Cu_at_the_top": {"height_A": -0.76, "neighbours_A": {"N": [2.05, 2.4, 2.61], "Cu": [2.32, 2.35], "Ir": [2.42], "Ti": [2.71]}, "next_atom_beyond_those_A": 2.76, "Voronoi_volume_A3": 12.8, "Bader_charge_e": 0.43}, "top_over_the_lowest_form_eV": {"r²SCAN": 1.73}}, {"hop": 2, "between_forms": ["D", "E"], "atoms_that_move_A": [["Ir", 2.57]], "Ir_at_the_top": {"height_A": -1.01, "neighbours_A": {"N": [1.94]}, "next_atom_beyond_those_A": 2.36, "Voronoi_volume_A3": 14.0, "Bader_charge_e": -0.13}, "top_over_its_two_ends_eV": {"r²SCAN": [1.1, 1.03]}, "top_over_the_lowest_form_eV": {"r²SCAN": 1.8}}], "lowest_route_along_[-101]": {"hops_in_a_repeat": 8, "repeat_A": {"[-101]": 5.06, "[1-21]": 0.0}, "highest_hop": 2, "migration_barrier_eV": {"r²SCAN": 1.8, "PBEsol": 1.86, "RPBE": 1.38}}, "lowest_route_along_[1-21]": {"hops_in_a_repeat": 8, "repeat_A": {"[-101]": 2.53, "[1-21]": 4.38}, "highest_hop": 2, "migration_barrier_eV": {"r²SCAN": 1.8, "PBEsol": 1.86, "RPBE": 1.38}}}, {"defect": "Ir as an interstitial, or on a site beside an interstitial Cu atom", "not_calculated": "The learned potential put this defect's forms, and any routes that it found, over 1 eV above another's."}], "result": {"in the perfect crystal": {"carried_in_r²SCAN_by": "Ir in place of Cu, with one Cu vacancy", "activation_energy_eV": {"r²SCAN": 2.64, "PBEsol": 2.73, "RPBE": 2.36}}, "along [-101]": {"carried_in_r²SCAN_by": "Ir in place of Cu, with one Cu vacancy", "activation_energy_eV": {"r²SCAN": 2.04, "PBEsol": 2.27, "RPBE": 1.51}}, "along [1-21]": {"carried_in_r²SCAN_by": "Ir in place of Cu, with one Cu vacancy", "activation_energy_eV": {"r²SCAN": 2.04, "PBEsol": 2.27, "RPBE": 1.51}}, "segregation_energy_eV_negative_if_bound": {"r²SCAN": 0.02, "PBEsol": 0.01, "RPBE": -0.01}, "easiest_top_over_the_lowest_state_in_the_perfect_crystal_eV": {"r²SCAN": 2.06, "PBEsol": 2.29, "RPBE": 1.5}, "easiest_direction_less_the_perfect_crystal_eV": {"r²SCAN": -0.6, "PBEsol": -0.45, "RPBE": -0.85}, "agreement": "The methods agree on the sign. In r²SCAN, PBEsol and RPBE the activation energy is lower along the interface. They span 0.40 eV, or 47% of the largest.", "with_the_segregation_energy_counted": {"about": "That difference plus the segregation energy is the change in the activation energy of the flux of Ir, while it's dilute and in equilibrium with the perfect crystal. A strongly bound one soon fills its sites, and then gains less.", "easiest_direction_less_the_perfect_crystal_eV": {"r²SCAN": -0.58, "PBEsol": -0.44, "RPBE": -0.86}, "agreement": "The methods agree on the sign. In r²SCAN, PBEsol and RPBE that flux has a lower activation energy along the interface. They span 0.42 eV, or 49% of the largest."}, "log10_rates": {"about": "The common logarithm of (kT/h) exp(−E/kT), per second, with that activation energy as E. The prefactor is assumed, and entropies and correlation are left out, so it may be off by a few powers of ten.", "at_100_C": {"easiest direction": {"r²SCAN": -14.7, "PBEsol": -17.8, "RPBE": -7.5, "spread": 10.3}, "perfect crystal": {"r²SCAN": -22.8, "PBEsol": -24.0, "RPBE": -19.0, "spread": 5.0}}, "at_400_C": {"easiest direction": {"r²SCAN": -2.1, "PBEsol": -3.8, "RPBE": 1.8, "spread": 5.6}, "perfect crystal": {"r²SCAN": -6.6, "PBEsol": -7.3, "RPBE": -4.5, "spread": 2.8}}}}, "structures": {"of": "Ir in place of Cu, with one Cu vacancy, at the interface, relaxed in r²SCAN", "cell_A": [[7.5849, 4.3791, 0.0], [-7.5849, 4.3791, 0.0], [0.0, 0.0, 22.9093]], "interface_at_z_A": 11.45, "symbols": "Ti Ti Ti N N N Ti Ti Ti N N N Ti Ti Ti N N N Cu Cu Cu Cu Cu Cu Cu Cu Cu Cu Cu Cu N N N Ti Ti Ti N N N Ti Ti Ti N N N N N N Ti Ti Ti N N N Ti Ti Ti N N N N N N Ti Ti Ti N N N Ti Ti Ti N N N Cu Cu Cu Cu Cu Cu Cu Cu Cu Cu Cu Cu Cu Cu Cu Cu Cu Cu Cu Cu Cu Cu Cu Cu Cu Cu Cu Cu Cu Cu Cu Cu Cu Cu Cu Cu Cu Cu Cu Cu Cu Cu Cu Cu Cu Cu Cu Cu Cu Cu Cu Cu Cu Cu Cu Cu Cu Cu Cu Cu Cu Cu Cu Cu Cu Cu Cu Cu Cu Cu Ir", "lowest_form_A": [[1.69, 2.92, 18.44], [1.68, 0.01, 18.44], [4.21, 1.46, 18.44], [-0.0, 2.92, 19.38], [5.05, 0.01, 19.52], [2.52, 1.47, 19.52], [-0.84, 7.3, 18.44], [-0.85, 4.39, 18.44], [1.68, 5.84, 18.44], [-2.53, 7.3, 19.38], [2.52, 4.38, 19.52], [-0.0, 5.84, 19.52], [4.22, 7.3, 18.44], [4.21, 4.39, 18.44], [6.73, 5.84, 18.44], [2.52, 7.3, 19.38], [7.58, 4.38, 19.52], [5.05, 5.84, 19.52], [-0.0, 2.92, 21.28], [1.27, 0.71, 21.13], [3.8, 0.76, 21.13], [2.5, 2.93, 21.13], [-2.53, 7.3, 21.28], [-1.26, 5.09, 21.13], [1.27, 5.14, 21.13], [-0.03, 7.31, 21.13], [2.52, 7.3, 21.28], [3.8, 5.09, 21.13], [6.33, 5.14, 21.13], [5.03, 7.31, 21.13], [-0.0, 2.92, 12.4], [5.05, 0.0, 12.25], [2.53, 1.46, 12.31], [3.37, 0.01, 13.36], [0.85, 1.47, 13.36], [3.38, 2.92, 13.36], [1.68, 0.0, 14.66], [4.22, 1.46, 14.66], [1.69, 2.93, 14.67], [2.53, 1.47, 15.9], [-0.0, 2.93, 15.9], [5.05, 0.01, 15.89], [0.84, 1.46, 17.12], [3.37, 2.92, 17.12], [3.37, 0.01, 17.12], [-2.52, 7.3, 12.39], [2.54, 4.38, 12.26], [-0.0, 5.81, 12.26], [0.85, 4.38, 13.34], [-1.67, 5.84, 13.32], [0.82, 7.3, 13.23], [-0.85, 4.38, 14.66], [1.68, 5.84, 14.65], [-0.83, 7.3, 14.64], [0.0, 5.84, 15.88], [-2.54, 7.3, 15.89], [2.53, 4.38, 15.89], [-1.69, 5.84, 17.11], [0.84, 7.3, 17.11], [0.84, 4.39, 17.12], [2.54, 7.3, 12.38], [7.58, 4.42, 12.25], [5.05, 5.85, 12.27], [5.92, 4.39, 13.32], [3.38, 5.84, 13.35], [5.89, 7.3, 13.34], [4.22, 4.39, 14.66], [6.74, 5.84, 14.67], [4.21, 7.3, 14.66], [5.05, 5.84, 15.89], [2.52, 7.3, 15.88], [7.59, 4.38, 15.88], [3.37, 5.84, 17.12], [5.89, 7.3, 17.12], [5.9, 4.38, 17.11], [1.26, 2.18, 0.32], [2.52, 0.02, 0.32], [5.05, 0.01, 0.27], [3.77, 2.19, 0.32], [2.52, 1.46, 2.38], [1.26, 3.66, 2.37], [-1.28, 3.66, 2.37], [-0.01, 1.46, 2.37], [1.25, 0.74, 4.44], [-0.01, 2.92, 4.43], [2.52, 2.92, 4.43], [3.78, 0.74, 4.43], [2.52, -0.0, 6.49], [1.24, 2.2, 6.5], [3.78, 2.2, 6.5], [5.04, 0.0, 6.5], [1.25, 3.7, 8.58], [-0.05, 1.44, 8.57], [-1.28, 3.67, 8.57], [2.52, 2.96, 10.72], [3.8, 0.71, 10.72], [1.17, 0.66, 10.71], [0.0, 2.92, 10.51], [-1.27, 6.56, 0.32], [-0.0, 4.4, 0.32], [2.52, 4.38, 0.27], [1.24, 6.57, 0.32], [-0.01, 5.84, 2.39], [-1.27, 8.04, 2.37], [-3.81, 8.04, 2.37], [-2.54, 5.84, 2.37], [-1.28, 5.12, 4.44], [-2.54, 7.3, 4.44], [-0.01, 7.31, 4.44], [1.26, 5.11, 4.44], [-0.01, 4.39, 6.5], [-1.27, 6.57, 6.51], [1.25, 6.57, 6.5], [2.52, 4.39, 6.5], [-1.27, 8.03, 8.55], [-0.02, 5.86, 8.59], [-2.52, 5.83, 8.57], [-3.8, 8.06, 8.57], [1.2, 5.19, 10.67], [-1.24, 5.18, 10.66], [-2.52, 7.31, 10.51], [3.79, 6.56, 0.32], [5.05, 4.4, 0.32], [7.58, 4.38, 0.27], [6.3, 6.57, 0.32], [5.04, 5.84, 2.39], [3.78, 8.03, 2.37], [1.25, 8.04, 2.37], [2.52, 5.84, 2.37], [3.78, 5.11, 4.44], [2.52, 7.3, 4.44], [5.04, 7.31, 4.44], [6.31, 5.12, 4.44], [5.04, 4.39, 6.5], [3.79, 6.57, 6.51], [6.3, 6.58, 6.51], [7.57, 4.38, 6.5], [3.8, 8.01, 8.57], [5.05, 5.84, 8.61], [2.5, 5.84, 8.56], [1.21, 8.01, 8.56], [5.1, 7.3, 10.66], [6.3, 5.05, 10.66], [3.77, 5.16, 10.66], [2.49, 7.32, 10.5], [2.49, 1.45, 8.65]], "top_of_the_easiest_route_A": [[1.69, 2.92, 18.44], [1.68, 0.01, 18.44], [4.21, 1.46, 18.44], [-0.0, 2.92, 19.38], [5.05, 0.01, 19.52], [2.52, 1.47, 19.52], [-0.84, 7.3, 18.44], [-0.85, 4.39, 18.44], [1.68, 5.84, 18.44], [-2.53, 7.3, 19.38], [2.52, 4.38, 19.52], [-0.0, 5.84, 19.52], [4.22, 7.3, 18.44], [4.21, 4.39, 18.44], [6.73, 5.84, 18.44], [2.52, 7.3, 19.38], [7.58, 4.38, 19.52], [5.05, 5.84, 19.52], [-0.0, 2.92, 21.28], [1.27, 0.71, 21.13], [3.8, 0.76, 21.13], [2.5, 2.93, 21.13], [-2.53, 7.3, 21.28], [-1.26, 5.09, 21.13], [1.27, 5.14, 21.13], [-0.03, 7.31, 21.13], [2.52, 7.3, 21.28], [3.8, 5.09, 21.13], [6.33, 5.14, 21.13], [5.03, 7.31, 21.13], [-0.04, 2.96, 12.4], [5.03, 0.01, 12.29], [2.52, 1.47, 12.31], [3.34, 0.02, 13.34], [0.8, 1.47, 13.28], [3.33, 2.96, 13.31], [1.66, 0.02, 14.67], [4.19, 1.48, 14.67], [1.66, 2.94, 14.66], [2.51, 1.48, 15.89], [-0.02, 2.93, 15.89], [5.04, 0.02, 15.9], [0.83, 1.47, 17.12], [3.36, 2.93, 17.12], [3.36, 0.01, 17.12], [-2.56, 7.32, 12.38], [2.5, 4.43, 12.31], [-0.03, 5.87, 12.29], [0.82, 4.42, 13.34], [-1.72, 5.85, 13.31], [0.81, 7.33, 13.35], [-0.87, 4.4, 14.67], [1.66, 5.86, 14.68], [-0.87, 7.31, 14.68], [-0.02, 5.85, 15.9], [-2.55, 7.31, 15.9], [2.51, 4.39, 15.89], [-1.7, 5.85, 17.12], [0.83, 7.31, 17.12], [0.83, 4.39, 17.12], [2.49, 7.32, 12.39], [7.54, 4.35, 12.3], [5.03, 5.87, 12.3], [5.87, 4.41, 13.34], [3.34, 5.87, 13.34], [5.86, 7.32, 13.37], [4.19, 4.4, 14.67], [6.72, 5.85, 14.67], [4.19, 7.32, 14.68], [5.04, 5.85, 15.9], [2.51, 7.32, 15.9], [7.57, 4.4, 15.89], [3.36, 5.85, 17.12], [5.88, 7.31, 17.12], [5.89, 4.39, 17.12], [1.3, 2.16, 0.31], [2.57, -0.01, 0.31], [5.09, -0.02, 0.26], [3.81, 2.17, 0.31], [2.6, 1.41, 2.36], [1.34, 3.6, 2.36], [-1.19, 3.6, 2.36], [0.07, 1.41, 2.36], [1.38, 0.66, 4.4], [0.11, 2.85, 4.43], [2.64, 2.85, 4.4], [3.91, 0.66, 4.38], [2.69, -0.15, 6.38], [1.42, 2.09, 6.44], [4.0, 2.12, 6.38], [5.2, -0.09, 6.46], [1.45, 3.48, 8.54], [2.85, 1.26, 8.28], [0.22, 1.36, 8.55], [-1.13, 3.57, 8.53], [4.19, 0.48, 10.51], [-0.02, 2.92, 10.51], [-1.22, 6.54, 0.3], [0.04, 4.37, 0.31], [2.56, 4.35, 0.26], [1.29, 6.54, 0.31], [0.08, 5.79, 2.38], [-1.17, 7.99, 2.35], [-3.72, 7.98, 2.35], [-2.45, 5.79, 2.34], [-1.15, 5.04, 4.42], [-2.38, 7.24, 4.39], [0.13, 7.23, 4.42], [1.38, 5.03, 4.43], [0.15, 4.29, 6.5], [-1.08, 6.48, 6.47], [1.43, 6.47, 6.5], [2.68, 4.28, 6.49], [-1.06, 7.9, 8.56], [0.24, 5.73, 8.6], [-2.29, 5.74, 8.49], [-3.67, 7.88, 8.58], [0.25, 7.17, 10.65], [1.57, 4.82, 10.59], [-1.01, 5.1, 10.65], [-2.4, 7.19, 10.5], [3.83, 6.53, 0.3], [5.1, 4.37, 0.31], [7.62, 4.36, 0.26], [6.34, 6.55, 0.32], [5.13, 5.79, 2.38], [3.87, 7.98, 2.34], [1.34, 7.98, 2.35], [2.6, 5.77, 2.35], [3.91, 5.02, 4.43], [2.65, 7.2, 4.38], [5.17, 7.22, 4.42], [6.44, 5.04, 4.43], [5.22, 4.28, 6.51], [3.96, 6.44, 6.47], [6.46, 6.47, 6.51], [7.74, 4.29, 6.49], [3.99, 7.85, 8.49], [5.26, 5.66, 8.62], [2.73, 5.71, 8.57], [1.45, 7.97, 8.56], [5.2, 7.07, 10.64], [6.71, 4.95, 10.61], [3.99, 4.96, 10.71], [2.68, 7.24, 10.51], [2.05, 1.72, 10.44]]}, "run_times": ["search for forms and paths on the learned potential PET-MAD, 12 runs (107 to 147 atoms): 2 to 4,444 s each on 8 vCPUs (AMD EPYC, Intel Xeon).", "search for forms and paths on the learned potential PET-MAD, 2 runs (146 to 148 atoms): 768 to 6,337 s each on 16 vCPUs (AMD EPYC).", "force constants on the learned potential PET-MAD, from which DFT's optimiser starts, 5 runs (146 to 147 atoms): 76 to 403 s each on 8 vCPUs (AMD EPYC, Intel Xeon).", "r²SCAN relaxations of forms, paths and saddles in the DFT code, 6 runs (146 to 147 atoms): 32 to 160 s each on one H100.", "r²SCAN single point, with a search for lower electronic states, in the DFT code, 16 runs (107 to 147 atoms): 41 to 71 s each on one H100.", "PBEsol stresses of the perfect crystal, for its lattice, in the DFT code (1 atoms): 4 s on 16 vCPUs (AMD EPYC).", "PBEsol single point, with a search for lower electronic states, in the DFT code, 10 runs (107 to 147 atoms): 26 to 33 s each on one H100.", "RPBE stresses of the perfect crystal, for its lattice, in the DFT code (1 atoms): 5 s on 16 vCPUs (AMD EPYC).", "RPBE single point, with a search for lower electronic states, in the DFT code, 10 runs (107 to 147 atoms): 26 to 43 s each on one H100.", "r²SCAN relaxations of forms, paths and saddles in the DFT code, 7 runs (107 to 108 atoms): 283 to 563 s each on 8 vCPUs (AMD EPYC 9755).", "r²SCAN single point, with a search for lower electronic states, in the DFT code (108 atoms): 474 s on 16 vCPUs (AMD EPYC)."]}